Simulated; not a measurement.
{"formula": "Zr5RhZn4", "space_group": "P4/mmm", "property": "optical response and colour of a metal", "method": {"name": "r²SCAN", "program": "dft", "known_error": "In our tests on 21 metals, its reflectance near 633 nm missed the measured one by 4 percentage points in the median, but by 19 to 28 in copper, TiN and AuAl₂, and in an earlier test by 38 in VN."}, "notes": ["The spectrum is that of independent particles, without local fields or spin–orbit coupling. The free electrons' damping isn't calculated, but taken as 0.1 eV. The transitions between bands are smeared by 0.1 eV, and their lifetimes, which would smooth peaks and dips, are left out.", "A reflectance is a flat surface's at normal incidence, and the colour is that of its mirror reflection in daylight. They and ε are means over polarisations. The film is free-standing and has that mean ε, and the sunlight is AM1.5G. The sphere is far smaller than the wavelength, and a value for a range is a mean over photon energy.", "The lowest plasmon is taken as the first energy at which ε₁ rises through zero with an ε₂ under 2, or under 5 if that zero is sharp. The strongest peak of energy loss can lie far higher. Over 8 eV ε₁ often grazes zero, so the plasmon can be many eV wide, and another zero could have counted. Its energy hasn't been tested against measurement."], "structure": {"cell": {"a": 3.334, "c": 16.378}, "sites": [["Zr", "1a", 0, 0, 0], ["Zr", "2g", 0, 0, 0.2018], ["Zr", "2g", 0, 0, 0.4035], ["Rh", "1d", 0.5, 0.5, 0.5], ["Zn", "2h", 0.5, 0.5, 0.1007], ["Zn", "2h", 0.5, 0.5, 0.3023]], "relaxed_in": "r²SCAN", "starting_structure": "a calculated one from the Alexandria database"}, "values": {"unscreened_plasma_energy_of_free_electrons_eV": 2.72, "least_unscreened_plasma_energy_over_polarisations_eV": 1.95, "polarisation_of_plasmon_and_onset": "across c", "lowest_plasmon_eV": 15.16, "interband_onset_eV": null, "reflectance_percent": {"450 nm": 52, "550 nm": 57, "633 nm": 57, "650 nm": 57}, "permittivity_at_633_nm": {"ε1": 1.0, "ε2": 26}, "interband_ε2": {"0.5 eV": 52, "0.75 eV": 44, "1 eV": 36, "1.25 eV": 30, "1.5 eV": 26, "2 eV": 25, "3 eV": 12, "5 eV": 7.6}, "colour_CIELAB": {"L*": 80, "a*": -2, "b*": 5, "C*": 6}, "sunlight_absorbed_by_an_opaque_piece_percent": 43, "daylight_through_a_10_nm_film_percent": 20, "width_of_hyperbolic_range_eV": 0.0, "absorption_of_a_small_sphere_in_water_um2_per_um3": {"400 to 700 nm": 15, "700 to 1350 nm": 4.6}, "mean_interband_ε2_from_800_to_2500_nm": 37}, "ground_state": {"method": "r²SCAN", "program": "dft", "energy_above_hull_meV_per_atom": 20, "magnetic_order": "none"}, "notes_on_the_results": {"notes": ["The free electrons' plasma energy is 2.72 eV (3.0 across c and 2.0 along c). The plasmon is given for light polarised across c, where the crystal conducts best. That polarisation's ε₁ first rises through zero at 0.62 eV, but with an ε₂ of 50 that is too damped to count as a plasmon. The lowest zero that is sharp, or has little loss, is the plasmon at 15.16 eV.", "Up to 8 eV, the mean ε₂ of the transitions between bands has a local peak of 7.9 at 7.6 eV. For light polarised across c, the ε₂ of the transitions between bands is already over 1 at 0.3 eV, the lowest energy that is looked at, so no onset is given. A clear window, in which it stays under 1 just above the plasmon, is looked for only where the plasmon lies under 5 eV.", "At 633 nm, by axis, ε is 2.2 + 25i across c and −1.5 + 26i along c. Depending on the polarisation, it reflects 56% across c and 59% along c, a contrast of 3 points.", "The absorption of a small sphere of it in water has no strong, clear peak between 0.5 and 5 eV, but rises to 64 μm² per μm³ by 5 eV. The sphere's plasmon needs ε₁ near −3.5 and a small ε₂.", "From 0.33 eV to 0.61 eV, ε₁ is negative for one polarisation and positive for another, and that is the widest of several such stretches. But to count as hyperbolic it has to be larger in size than ε₂ in both, and no such range is 0.05 eV wide. Within that stretch it comes nearest at 0.48 eV, where ε is −15 + 58i across c and 14 + 62i along c."]}, "run_times": {"this_property": ["r²SCAN single point with independent-particle optics (10 atoms, 324 k-points, 162-point k-mesh for the optics, 149 bands, k·p interpolation between the k-points): 82 s on 4 vCPUs (AMD EPYC)."]}}